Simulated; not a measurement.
{"material": "Sc₃RuC₄ on N-terminated diamond(001)", "family": "contacts to diamond", "design": {"semiconductor": "diamond", "face": "(001)", "contact": "Sc3RuC4", "termination": "N"}, "name": "Sc₃RuC₄ on N-terminated diamond(001)", "semiconductor": "diamond", "semiconductor_face": "(001)", "contact": "Sc3RuC4", "contact_structure": "relaxed from COD 4302610", "contact_space_group": "Immm", "spin": "none, so any magnetic order is left out", "terminating_element": "N", "segregated_element": null, "method": "Periodic cells of alternating semiconductor and contact, each with two interfaces and its own orientation of the contact, which takes the strain. The learned potential PET-MAD chose each cell's endings and arrangement. Our DFT code then relaxed all but the semiconductor's middle in r²SCAN (PAW, 480 eV). A barrier joins r²SCAN's Fermi level to the bulk's HSE06 band edges through the electrostatic potential in that middle, with spin–orbit coupling in the valence edge. It and the interface energy are means of the cell's two interfaces. The interface energy is against the bulk semiconductor and the strained contact, whose strain energy is the learned potential's, at the chemical potentials given, which are in the middle of any range that is left free, and against the pure element for any added atoms. That with no reservoir has each cell at the potentials that favour it least, of those that the two crystals allow. A relaxation has settled once its forces are under 0.12 eV/Å and the next step promises under 0.03 eV, or once they are under 0.35 eV/Å and two steps have gained under 0.03 eV.", "check_against_measurements": {"summary": "This method failed its comparison with measurements on such contacts. Against published hole barriers of 38 contacts on bare or terminated diamond, it was 0.62 eV off (root mean square), and 0.31 eV too high on average. The difference between two contacts or terminations was 0.66 eV off, which ties with the 0.67 eV of predicting none. Compounds and interface energies are unchecked. That comparison came before terminated faces were made to keep their order, and a rerun of most of those cases was no better. The calculated gap is 5.30 eV, against a measured 5.47 (as quoted by Baumann and Nemanich, Journal of Applied Physics 83, 2072, 1998). So these values are this method's, and aren't known to be a real contact's.", "properties": {}}, "notes": ["every interface is clean and at 0 K; the search lets the outer 3 to 4 Å of each crystal mix, which for a reactive metal can take up most or all of the contact, as that may be only 11 Å thick", "the search is short and can miss the lowest arrangement, and the barriers have no image lowering or band bending", "the k-mesh is shifted to leave out the zone's centre, so states at a band's very edge aren't sampled; a negative barrier means that the Fermi level lies in the band, and its size is rough", "VASP supplied the band edges' small steps from the k-mesh to the true extrema, and the spin–orbit shift", "each face has one terminating atom for each of its outer atoms, and the search favoured arrangements that keep that layer on it under the contact"], "electron_barrier_eV": 3.35, "hole_barrier_eV": 1.95, "hse06_band_gap_eV": 5.3, "interface_energy_J_per_m2": 1.6, "interface_energy_with_no_reservoir_J_per_m2": 2.1, "values_are": "means over the cells", "cells_without_a_result": 0, "barrier_standard_error_eV": 0.12, "barrier_standard_error_is": "from the 0.17 eV by which such a contact's cells usually scatter", "chemical_potentials_against_the_elements_eV": {"C": 0.0, "Sc": -0.88, "Ru": -2.63}, "cells": [{"contact_face": "(001)", "contact_strains_percent": [2.0, -6.1], "area_angstrom2": 57.1, "formula": "C212N18Ru8Sc28", "electron_barrier_eV": 3.41, "hole_barrier_eV": 1.89, "interface_energy_J_per_m2": 1.38, "k_mesh": [4, 4, 1], "largest_force_eV_per_angstrom": 0.308, "relaxation_settled": true, "thickest_mixed_layer_angstrom": 0.0, "contact_atoms": 68, "contact_atoms_over_3.6_angstrom_from_the_semiconductors": 56, "structure_from_the_learned_potential": {"lattice_angstrom": [[-7.553, 0.0, 0.0], [-2.518, -7.553, 0.0], [-3.773, -2.194, 33.957]], "species": ["C", "C", "C", "C", "C", "C", "C", "C", "Sc", "Sc", "Sc", "Sc", "Sc", "Sc", "N", "N", "N", "N", "N", "N", "N", "N", "N", "C", "C", "C", "C", "C", "C", "C", "C", "C", "C", "C", "C", "C", "C", "C", "C", "C", "C", "C", "C", "C", "C", "C", "C", "C", "C", "C", "C", "C", "C", "C", "C", "C", "C", "C", "C", "C", "C", "C", "C", "C", "C", "C", "C", "C", "C", "C", "C", "C", "C", "C", "C", "C", "C", "C", "C", "C", "C", "C", "C", "C", "C", "C", "C", "C", "C", "C", "C", "C", "C", "C", "C", "C", "C", "C", "C", "C", "C", "C", "C", "C", "C", "C", "C", "C", "C", "C", "C", "C", "C", "C", "C", "C", "C", "C", "C", "C", "C", "C", "C", "C", "C", "C", "C", "C", "C", "C", "C", "C", "C", "C", "C", "C", "C", "C", "C", "C", "C", "C", "C", "C", "C", "C", "C", "C", "C", "C", "C", "C", "C", "C", "C", "C", "C", "C", "C", "C", "C", "C", "C", "C", "C", "C", "C", "C", "C", "C", "C", "C", "C", "C", "C", "C", "C", "C", "C", "C", "C", "C", "C", "C", "C", "C", "C", "C", "C", "C", "C", "C", "C", "C", "C", "C", "C", "C", "C", "C", "C", "C", "C", "N", "N", "N", "N", "N", "N", "N", "N", "N", "Sc", "Sc", "Sc", "Sc", "Sc", "Sc", "C", "C", "C", "C", "C", "C", "C", "C", "Ru", "Ru", "Ru", "Ru", "Sc", "Sc", "Sc", "Sc", "C", "C", "C", "C", "C", "C", "C", "C", "Sc", "Sc", "Sc", "Sc", "Sc", "Sc", "Sc", "Sc", "C", "C", "C", "C", "C", "C", "C", "C", "Ru", "Ru", "Ru", "Ru", "Sc", "Sc", "Sc", "Sc"], "cartesian_positions_angstrom": [[-5.908, -7.156, -11.076], [-6.679, -0.395, -11.073], [-5.933, -1.57, -10.98], [-6.654, -5.982, -10.981], [-1.81, -2.227, -10.874], [-3.217, -5.328, -10.875], [-8.405, -3.286, -10.824], [-4.178, -4.273, -10.822], [-6.29, -3.78, -9.967], [-3.866, -1.389, -9.873], [-8.713, -6.17, -9.87], [-4.878, -6.189, -9.273], [-7.699, -1.37, -9.271], [-2.512, -3.78, -9.199], [-3.75, -0.022, -8.027], [-8.832, -7.545, -8.023], [-6.352, -2.566, -7.988], [-6.238, -5.004, -7.989], [-3.774, -7.556, -7.983], [-8.817, -5.059, -7.966], [-3.769, -2.507, -7.968], [-3.748, -5.025, -7.895], [-1.288, -2.534, -7.89], [-5.03, -0.008, -7.194], [-5.053, -2.526, -7.173], [-7.537, -5.041, -7.165], [-2.517, -0.02, -7.142], [-2.514, -7.541, -7.137], [-7.575, -2.55, -7.094], [-5.014, -5.018, -7.094], [-2.514, -5.05, -7.081], [-2.524, -2.507, -7.079], [-5.04, -1.267, -6.259], [-7.551, -6.305, -6.261], [-7.556, -1.264, -6.21], [-7.552, -3.8, -6.216], [-5.035, -6.305, -6.212], [-5.036, -3.765, -6.22], [-2.524, -1.253, -6.211], [-2.513, -6.302, -6.211], [-2.516, -3.78, -6.184], [-6.292, -1.259, -5.348], [-6.3, -6.303, -5.351], [-8.805, -6.304, -5.347], [-1.263, -1.256, -5.329], [-3.784, -1.258, -5.346], [-6.294, -3.779, -5.34], [-3.776, -6.298, -5.333], [-3.779, -3.775, -5.329], [-8.811, -3.784, -5.322], [-6.287, -0.005, -4.452], [-6.295, -2.521, -4.451], [-6.3, -7.557, -4.451], [-6.296, -5.04, -4.451], [-1.256, -2.519, -4.441], [-3.779, -2.519, -4.447], [-8.808, -5.045, -4.443], [-1.259, 0.001, -4.443], [-3.779, -5.036, -4.442], [-2.518, -5.036, -3.561], [-2.518, -2.518, -3.561], [-7.553, -5.036, -3.561], [-7.553, -2.518, -3.561], [-7.553, 0.0, -3.561], [-5.036, -5.036, -3.561], [-5.036, -2.518, -3.561], [-5.036, 0.0, -3.561], [-2.518, 0.0, -3.561], [-2.518, -3.777, -2.67], [-2.518, -1.259, -2.67], [-7.553, -3.777, -2.67], [-7.553, -1.259, -2.67], [-2.518, -6.294, -2.67], [-5.036, -3.777, -2.67], [-5.036, -1.259, -2.67], [-7.553, -6.294, -2.67], [-5.036, -6.294, -2.67], [-8.812, -6.294, -1.78], [-1.259, -3.777, -1.78], [-6.294, -6.294, -1.78], [-6.294, -3.777, -1.78], [-6.294, -1.259, -1.78], [-3.777, -6.294, -1.78], [-3.777, -3.777, -1.78], [-3.777, -1.259, -1.78], [-1.259, -1.259, -1.78], [-8.812, -5.036, -0.89], [-1.259, -2.518, -0.89], [-6.294, -5.036, -0.89], [-6.294, -2.518, -0.89], [-6.294, 0.0, -0.89], [-3.777, -5.036, -0.89], [-3.777, -2.518, -0.89], [-3.777, 0.0, -0.89], [-1.259, 0.0, -0.89], [-7.553, -7.553, 0.0], [-7.553, -5.036, 0.0], [-5.036, -7.553, 0.0], [-5.036, -5.036, 0.0], [-5.036, -2.518, 0.0], [-2.518, -7.553, 0.0], [-2.518, -5.036, 0.0], [-2.518, -2.518, 0.0], [-7.553, -2.518, 0.0], [-7.553, -6.294, 0.89], [-7.553, -3.777, 0.89], [-5.036, -6.294, 0.89], [-5.036, -3.777, 0.89], [-5.036, -1.259, 0.89], [-2.518, -6.294, 0.89], [-2.518, -3.777, 0.89], [-2.518, -1.259, 0.89], [-7.553, -1.259, 0.89], [-3.777, -1.259, 1.78], [-6.294, -6.294, 1.78], [-1.259, -1.259, 1.78], [-3.777, -6.294, 1.78], [-3.777, -3.777, 1.78], [-6.294, -1.259, 1.78], [-8.812, -6.294, 1.78], [-8.812, -3.777, 1.78], [-6.294, -3.777, 1.78], [-6.294, -7.553, 2.67], [-6.294, -5.036, 2.67], [-3.777, -7.553, 2.67], [-3.777, -5.036, 2.67], [-3.777, -2.518, 2.67], [-8.812, -7.553, 2.67], [-8.812, -5.036, 2.67], [-1.259, -2.518, 2.67], [-6.294, -2.518, 2.67], [-2.518, -2.518, 3.561], [-2.518, 0.0, 3.561], [-7.553, -2.518, 3.561], [-2.518, -7.553, 3.561], [-2.518, -5.036, 3.561], [-5.036, -2.518, 3.561], [-7.553, -7.553, 3.561], [-7.553, -5.036, 3.561], [-5.036, -5.036, 3.561], [-5.037, -3.778, 4.447], [-2.521, -3.776, 4.446], [-5.036, -1.259, 4.446], [-2.52, -1.258, 4.45], [-2.517, -6.293, 4.444], [-7.553, -3.778, 4.447], [-7.551, -6.295, 4.445], [-7.553, -1.259, 4.447], [-5.035, -6.293, 4.445], [-3.781, -1.256, 5.337], [-3.776, -6.294, 5.332], [-3.778, -3.776, 5.337], [-6.295, -1.256, 5.338], [-6.296, -3.784, 5.336], [-6.293, -6.298, 5.334], [-8.814, -3.779, 5.334], [-1.257, -1.26, 5.337], [-8.811, -6.291, 5.33], [-3.778, -2.517, 6.223], [-3.781, 0.002, 6.229], [-3.776, -7.549, 6.226], [-6.297, -2.524, 6.222], [-8.813, -7.545, 6.227], [-6.295, -5.041, 6.228], [-3.78, -5.037, 6.224], [-1.258, -2.522, 6.227], [-8.814, -5.037, 6.227], [-2.517, 0.008, 7.111], [-2.517, -2.521, 7.109], [-7.553, -2.524, 7.117], [-7.56, -7.555, 7.115], [-5.04, -2.522, 7.107], [-7.554, 0.002, 7.116], [-5.036, -5.035, 7.112], [-7.56, -5.036, 7.117], [-2.516, -5.035, 7.116], [-5.039, -1.259, 7.994], [-2.513, -1.263, 7.985], [-5.036, -3.782, 8.003], [-5.038, -6.285, 8.003], [-7.557, -1.26, 8.0], [-7.563, -6.292, 8.01], [-7.558, -3.784, 8.018], [-2.515, -6.29, 8.014], [-2.508, -3.781, 8.01], [-3.773, -1.258, 8.849], [-6.296, -3.78, 8.883], [-6.304, -6.289, 8.879], [-3.768, -3.783, 8.877], [-3.778, -6.296, 8.881], [-1.258, -1.275, 8.884], [-6.301, -1.248, 8.883], [-8.808, -3.784, 8.927], [-8.818, -6.296, 8.926], [-6.297, -7.541, 9.746], [-3.772, -2.53, 9.744], [-6.28, -2.494, 9.762], [-1.274, -0.027, 9.764], [-6.294, -5.053, 9.807], [-3.775, -5.02, 9.802], [-1.245, -2.519, 9.828], [-8.825, -7.558, 9.829], [-8.814, -5.04, 9.859], [-5.009, -2.504, 10.551], [-2.545, -0.013, 10.553], [-7.546, -7.539, 10.627], [-2.524, -2.535, 10.628], [-5.033, -5.034, 10.647], [-7.504, -2.49, 10.651], [-0.049, -0.028, 10.654], [-2.543, -5.022, 10.688], [-7.531, -5.045, 10.687], [-3.772, -1.258, 11.86], [-6.139, -3.666, 11.935], [-3.926, -6.401, 11.936], [-2.416, -3.645, 12.534], [-7.646, -6.423, 12.537], [-7.549, -1.255, 12.63], [-5.432, -1.744, 13.488], [-2.11, -0.767, 13.49], [-5.585, -7.259, 13.539], [-4.474, -2.803, 13.539], [-7.907, -3.459, 13.643], [-9.709, -6.605, 13.644], [-2.897, -5.428, 13.738], [-7.162, -4.634, 13.738], [-6.306, -0.328, 15.139], [-1.239, -2.173, 15.136], [-3.744, -4.083, 15.156], [-6.32, -5.972, 15.159], [-6.234, -3.125, 15.212], [-8.808, -5.031, 15.284], [-3.83, -6.933, 15.213], [-3.773, -1.252, 15.148], [-9.685, -6.58, 16.819], [-2.139, -0.905, 16.816], [-4.619, -2.776, 16.815], [-7.142, -4.652, 16.833], [-5.403, -1.599, 16.815], [-7.927, -3.475, 16.818], [-2.922, -5.408, 16.836], [-5.443, -7.284, 16.819], [-7.549, -1.252, 17.545], [-2.513, -3.146, 17.547], [-5.034, -5.032, 17.554], [-7.551, -6.919, 17.552], [-5.029, -2.197, 19.065], [-7.55, -4.082, 19.071], [-2.515, -5.977, 19.075], [-2.513, -0.31, 19.069], [-5.44, -4.448, 19.804], [-7.919, -6.319, 19.803], [-0.375, -0.644, 19.799], [-2.917, -2.574, 19.784], [-7.137, -1.816, 19.788], [-2.13, -3.749, 19.804], [-4.656, -5.625, 19.808], [-7.134, -7.493, 19.806], [-6.317, -3.133, 21.463], [-8.826, -5.045, 21.483], [-3.759, -6.89, 21.483], [-3.746, -1.248, 21.461], [-6.292, -5.968, 21.481], [-6.235, -0.288, 21.413], [-1.256, -2.194, 21.343], [-3.829, -4.097, 21.416]]}, "structure_relaxed_in_r2scan": {"lattice_angstrom": [[-7.553, 0.0, 0.0], [-2.518, -7.553, 0.0], [-3.779, -2.199, 34.014]], "species": ["C", "C", "C", "C", "C", "C", "C", "C", "Sc", "Sc", "Sc", "Sc", "Sc", "Sc", "N", "N", "N", "N", "N", "N", "N", "N", "N", "C", "C", "C", "C", "C", "C", "C", "C", "C", "C", "C", "C", "C", "C", "C", "C", "C", "C", "C", "C", "C", "C", "C", "C", "C", "C", "C", "C", "C", "C", "C", "C", "C", "C", "C", "C", "C", "C", "C", "C", "C", "C", "C", "C", "C", "C", "C", "C", "C", "C", "C", "C", "C", "C", "C", "C", "C", "C", "C", "C", "C", "C", "C", "C", "C", "C", "C", "C", "C", "C", "C", "C", "C", "C", "C", "C", "C", "C", "C", "C", "C", "C", "C", "C", "C", "C", "C", "C", "C", "C", "C", "C", "C", "C", "C", "C", "C", "C", "C", "C", "C", "C", "C", "C", "C", "C", "C", "C", "C", "C", "C", "C", "C", "C", "C", "C", "C", "C", "C", "C", "C", "C", "C", "C", "C", "C", "C", "C", "C", "C", "C", "C", "C", "C", "C", "C", "C", "C", "C", "C", "C", "C", "C", "C", "C", "C", "C", "C", "C", "C", "C", "C", "C", "C", "C", "C", "C", "C", "C", "C", "C", "C", "C", "C", "C", "C", "C", "C", "C", "C", "C", "C", "C", "C", "C", "C", "C", "C", "C", "C", "N", "N", "N", "N", "N", "N", "N", "N", "N", "Sc", "Sc", "Sc", "Sc", "Sc", "Sc", "C", "C", "C", "C", "C", "C", "C", "C", "Ru", "Ru", "Ru", "Ru", "Sc", "Sc", "Sc", "Sc", "C", "C", "C", "C", "C", "C", "C", "C", "Sc", "Sc", "Sc", "Sc", "Sc", "Sc", "Sc", "Sc", "C", "C", "C", "C", "C", "C", "C", "C", "Ru", "Ru", "Ru", "Ru", "Sc", "Sc", "Sc", "Sc"], "cartesian_positions_angstrom": [[-5.91, -7.156, -11.065], [-6.674, -0.4, -11.064], [-5.936, -1.604, -10.994], [-6.646, -5.953, -10.995], [-1.814, -2.228, -10.905], [-3.215, -5.33, -10.906], [-8.41, -3.283, -10.845], [-4.172, -4.275, -10.844], [-6.291, -3.779, -10.021], [-3.868, -1.373, -9.876], [-8.712, -6.186, -9.872], [-4.913, -6.195, -9.278], [-7.668, -1.363, -9.276], [-2.513, -3.779, -9.219], [-3.747, -0.014, -8.021], [-8.838, -7.544, -8.014], [-6.342, -2.554, -7.992], [-6.24, -5.006, -7.994], [-3.774, -7.556, -7.986], [-8.822, -5.045, -7.974], [-3.756, -2.508, -7.976], [-3.753, -5.027, -7.904], [-1.274, -2.531, -7.9], [-5.031, -0.003, -7.203], [-5.042, -2.522, -7.178], [-7.536, -5.042, -7.171], [-2.516, -0.02, -7.143], [-2.518, -7.531, -7.136], [-7.565, -2.553, -7.103], [-5.016, -5.011, -7.107], [-2.516, -5.055, -7.093], [-2.514, -2.496, -7.092], [-5.042, -1.258, -6.272], [-7.547, -6.307, -6.264], [-7.552, -1.262, -6.227], [-7.551, -3.8, -6.225], [-5.034, -6.298, -6.227], [-5.037, -3.764, -6.232], [-2.523, -1.251, -6.213], [-2.516, -6.296, -6.209], [-2.519, -3.776, -6.201], [-6.29, -1.256, -5.355], [-6.293, -6.3, -5.357], [-8.805, -6.296, -5.352], [-1.258, -1.256, -5.338], [-3.787, -1.25, -5.354], [-6.29, -3.782, -5.346], [-3.781, -6.302, -5.336], [-3.782, -3.774, -5.332], [-8.81, -3.784, -5.334], [-6.287, 0.001, -4.455], [-6.295, -2.52, -4.456], [-6.302, -7.552, -4.453], [-6.295, -5.041, -4.453], [-1.255, -2.52, -4.446], [-3.78, -2.511, -4.452], [-8.809, -5.04, -4.447], [-1.259, -0.002, -4.444], [-3.779, -5.04, -4.445], [-2.518, -5.036, -3.561], [-2.518, -2.518, -3.561], [-7.553, -5.036, -3.561], [-7.553, -2.518, -3.561], [-7.553, 0.0, -3.561], [-5.036, -5.036, -3.561], [-5.036, -2.518, -3.561], [-5.036, 0.0, -3.561], [-2.518, 0.0, -3.561], [-2.518, -3.777, -2.67], [-2.518, -1.259, -2.67], [-7.553, -3.777, -2.67], [-7.553, -1.259, -2.67], [-2.518, -6.294, -2.67], [-5.036, -3.777, -2.67], [-5.036, -1.259, -2.67], [-7.553, -6.294, -2.67], [-5.036, -6.294, -2.67], [-8.812, -6.294, -1.78], [-1.259, -3.777, -1.78], [-6.294, -6.294, -1.78], [-6.294, -3.777, -1.78], [-6.294, -1.259, -1.78], [-3.777, -6.294, -1.78], [-3.777, -3.777, -1.78], [-3.777, -1.259, -1.78], [-1.259, -1.259, -1.78], [-8.812, -5.036, -0.89], [-1.259, -2.518, -0.89], [-6.294, -5.036, -0.89], [-6.294, -2.518, -0.89], [-6.294, 0.0, -0.89], [-3.777, -5.036, -0.89], [-3.777, -2.518, -0.89], [-3.777, 0.0, -0.89], [-1.259, 0.0, -0.89], [-7.553, -7.553, 0.0], [-7.553, -5.036, 0.0], [-5.036, -7.553, 0.0], [-5.036, -5.036, 0.0], [-5.036, -2.518, 0.0], [-2.518, -7.553, 0.0], [-2.518, -5.036, 0.0], [-2.518, -2.518, 0.0], [-7.553, -2.518, 0.0], [-7.553, -6.294, 0.89], [-7.553, -3.777, 0.89], [-5.036, -6.294, 0.89], [-5.036, -3.777, 0.89], [-5.036, -1.259, 0.89], [-2.518, -6.294, 0.89], [-2.518, -3.777, 0.89], [-2.518, -1.259, 0.89], [-7.553, -1.259, 0.89], [-3.777, -1.259, 1.78], [-6.294, -6.294, 1.78], [-1.259, -1.259, 1.78], [-3.777, -6.294, 1.78], [-3.777, -3.777, 1.78], [-6.294, -1.259, 1.78], [-8.812, -6.294, 1.78], [-8.812, -3.777, 1.78], [-6.294, -3.777, 1.78], [-6.294, -7.553, 2.67], [-6.294, -5.036, 2.67], [-3.777, -7.553, 2.67], [-3.777, -5.036, 2.67], [-3.777, -2.518, 2.67], [-8.812, -7.553, 2.67], [-8.812, -5.036, 2.67], [-1.259, -2.518, 2.67], [-6.294, -2.518, 2.67], [-2.518, -2.518, 3.561], [-2.518, 0.0, 3.561], [-7.553, -2.518, 3.561], [-2.518, -7.553, 3.561], [-2.518, -5.036, 3.561], [-5.036, -2.518, 3.561], [-7.553, -7.553, 3.561], [-7.553, -5.036, 3.561], [-5.036, -5.036, 3.561], [-5.039, -3.777, 4.452], [-2.516, -3.776, 4.449], [-5.036, -1.259, 4.449], [-2.523, -1.259, 4.452], [-2.519, -6.294, 4.449], [-7.555, -3.777, 4.449], [-7.555, -6.295, 4.45], [-7.554, -1.259, 4.452], [-5.033, -6.294, 4.45], [-3.781, -1.256, 5.343], [-3.774, -6.289, 5.341], [-3.775, -3.773, 5.336], [-6.294, -1.255, 5.341], [-6.3, -3.782, 5.342], [-6.295, -6.295, 5.336], [-8.812, -3.78, 5.34], [-1.261, -1.26, 5.341], [-8.815, -6.292, 5.339], [-3.78, -2.518, 6.231], [-3.783, 0.005, 6.231], [-3.778, -7.549, 6.23], [-6.298, -2.52, 6.227], [-8.813, -7.548, 6.234], [-6.298, -5.042, 6.232], [-3.778, -5.029, 6.231], [-1.261, -2.522, 6.232], [-8.813, -5.036, 6.236], [-2.52, 0.006, 7.118], [-2.518, -2.522, 7.121], [-7.554, -2.52, 7.125], [-7.558, -7.544, 7.126], [-5.042, -2.517, 7.118], [-7.555, 0.004, 7.128], [-5.037, -5.034, 7.118], [-7.56, -5.033, 7.129], [-2.515, -5.031, 7.126], [-5.039, -1.251, 8.005], [-2.52, -1.262, 8.002], [-5.038, -3.78, 8.011], [-5.04, -6.287, 8.013], [-7.554, -1.259, 8.018], [-7.563, -6.286, 8.028], [-7.557, -3.778, 8.029], [-2.518, -6.286, 8.028], [-2.51, -3.779, 8.026], [-3.778, -1.254, 8.873], [-6.296, -3.779, 8.9], [-6.303, -6.287, 8.891], [-3.774, -3.776, 8.886], [-3.78, -6.285, 8.898], [-1.263, -1.272, 8.896], [-6.296, -1.243, 8.899], [-8.807, -3.781, 8.939], [-8.821, -6.288, 8.939], [-6.293, -7.532, 9.772], [-3.775, -2.532, 9.77], [-6.28, -2.488, 9.781], [-1.271, -0.024, 9.777], [-6.296, -5.054, 9.821], [-3.774, -5.009, 9.818], [-1.247, -2.515, 9.844], [-8.826, -7.553, 9.846], [-8.816, -5.034, 9.874], [-5.016, -2.506, 10.579], [-2.533, -0.012, 10.58], [-7.541, -7.543, 10.652], [-2.529, -2.522, 10.654], [-5.033, -5.031, 10.664], [-7.505, -2.487, 10.672], [-0.05, -0.026, 10.673], [-2.543, -5.025, 10.7], [-7.532, -5.04, 10.697], [-3.777, -1.256, 11.896], [-6.176, -3.672, 11.955], [-3.896, -6.393, 11.955], [-2.422, -3.662, 12.552], [-7.648, -6.402, 12.55], [-7.552, -1.256, 12.698], [-5.433, -1.751, 13.523], [-2.117, -0.76, 13.522], [-5.593, -7.258, 13.583], [-4.476, -2.807, 13.583], [-7.907, -3.432, 13.672], [-9.715, -6.635, 13.672], [-2.899, -5.432, 13.742], [-7.17, -4.634, 13.743], [-6.337, -0.349, 15.205], [-1.213, -2.165, 15.206], [-3.737, -4.099, 15.209], [-6.333, -5.966, 15.21], [-6.228, -3.135, 15.211], [-8.811, -5.032, 15.277], [-3.842, -6.931, 15.212], [-3.775, -1.256, 15.178], [-9.696, -6.58, 16.853], [-2.142, -0.899, 16.861], [-4.624, -2.783, 16.856], [-7.152, -4.658, 16.862], [-5.409, -1.615, 16.858], [-7.925, -3.484, 16.857], [-2.919, -5.408, 16.858], [-5.444, -7.285, 16.86], [-7.55, -1.252, 17.572], [-2.509, -3.145, 17.573], [-5.037, -5.034, 17.592], [-7.559, -6.925, 17.576], [-5.032, -2.2, 19.101], [-7.56, -4.089, 19.119], [-2.518, -5.982, 19.121], [-2.51, -0.308, 19.116], [-5.445, -4.451, 19.836], [-7.926, -6.335, 19.831], [-0.372, -0.654, 19.839], [-2.917, -2.576, 19.83], [-7.15, -1.826, 19.834], [-2.144, -3.75, 19.835], [-4.66, -5.619, 19.834], [-7.142, -7.502, 19.832], [-6.332, -3.135, 21.483], [-8.856, -5.069, 21.486], [-3.731, -6.884, 21.487], [-3.736, -1.268, 21.482], [-6.294, -5.978, 21.514], [-6.227, -0.303, 21.48], [-1.258, -2.202, 21.415], [-3.841, -4.099, 21.481]]}}, {"contact_face": "(001)", "contact_strains_percent": [0.9, -5.0], "area_angstrom2": 57.1, "formula": "C212N18Ru8Sc28", "electron_barrier_eV": 3.29, "hole_barrier_eV": 2.01, "interface_energy_J_per_m2": 1.83, "k_mesh": [6, 4, 1], "largest_force_eV_per_angstrom": 0.219, "relaxation_settled": true, "thickest_mixed_layer_angstrom": 0.0, "contact_atoms": 68, "contact_atoms_over_3.6_angstrom_from_the_semiconductors": 56, "structure_from_the_learned_potential": {"lattice_angstrom": [[2.518, 5.035, 0.0], [-10.071, 2.518, 0.0], [-0.008, 2.52, 34.002]], "species": ["C", "C", "C", "C", "C", "C", "C", "C", "Sc", "Sc", "Sc", "Sc", "Sc", "Sc", "N", "N", "N", "N", "N", "N", "N", "N", "N", "C", "C", "C", "C", "C", "C", "C", "C", "C", "C", "C", "C", "C", "C", "C", "C", "C", "C", "C", "C", "C", "C", "C", "C", "C", "C", "C", "C", "C", "C", "C", "C", "C", "C", "C", "C", "C", "C", "C", "C", "C", "C", "C", "C", "C", "C", "C", "C", "C", "C", "C", "C", "C", "C", "C", "C", "C", "C", "C", "C", "C", "C", "C", "C", "C", "C", "C", "C", "C", "C", "C", "C", "C", "C", "C", "C", "C", "C", "C", "C", "C", "C", "C", "C", "C", "C", "C", "C", "C", "C", "C", "C", "C", "C", "C", "C", "C", "C", "C", "C", "C", "C", "C", "C", "C", "C", "C", "C", "C", "C", "C", "C", "C", "C", "C", "C", "C", "C", "C", "C", "C", "C", "C", "C", "C", "C", "C", "C", "C", "C", "C", "C", "C", "C", "C", "C", "C", "C", "C", "C", "C", "C", "C", "C", "C", "C", "C", "C", "C", "C", "C", "C", "C", "C", "C", "C", "C", "C", "C", "C", "C", "C", "C", "C", "C", "C", "C", "C", "C", "C", "C", "C", "C", "C", "C", "C", "C", "C", "C", "C", "N", "N", "N", "N", "N", "N", "N", "N", "N", "Sc", "Sc", "Sc", "Sc", "Sc", "Sc", "C", "C", "C", "C", "C", "C", "C", "C", "Ru", "Ru", "Ru", "Ru", "Sc", "Sc", "Sc", "Sc", "C", "C", "C", "C", "C", "C", "C", "C", "Sc", "Sc", "Sc", "Sc", "Sc", "Sc", "Sc", "Sc", "C", "C", "C", "C", "C", "C", "C", "C", "Ru", "Ru", "Ru", "Ru", "Sc", "Sc", "Sc", "Sc"], "cartesian_positions_angstrom": [[-8.671, 4.299, -12.782], [1.13, 3.256, -12.779], [-5.592, 4.983, -12.76], [-1.944, 2.575, -12.754], [-5.279, 1.905, -12.747], [-2.258, 5.652, -12.749], [-5.702, 6.346, -12.698], [-1.838, 1.21, -12.701], [-0.735, 4.368, -11.759], [-6.808, 3.18, -11.761], [-10.067, 2.52, -11.748], [-3.633, 2.262, -11.095], [-3.901, 5.291, -11.096], [1.269, 2.518, -10.766], [-4.99, 3.784, -9.8], [-2.554, 3.769, -9.786], [-0.009, 1.21, -9.767], [-7.526, 6.337, -9.771], [-0.026, 3.795, -9.73], [-7.512, 3.76, -9.735], [-2.555, 1.213, -9.726], [-4.982, 6.336, -9.722], [-5.029, 1.266, -9.704], [-6.265, 6.292, -8.945], [-1.278, 1.244, -8.942], [-6.259, 3.78, -8.936], [-1.279, 3.771, -8.929], [-3.778, 3.774, -8.9], [-8.798, 3.731, -8.878], [1.264, 3.809, -8.879], [-3.788, 1.225, -8.866], [-3.75, 6.323, -8.859], [-1.276, 2.508, -8.027], [-6.276, 5.034, -8.021], [1.256, 5.042, -7.999], [-8.803, 2.492, -7.997], [-8.817, 5.028, -7.992], [-1.272, 5.016, -7.986], [-6.267, 2.543, -7.985], [-3.779, 2.506, -7.981], [-3.775, 5.034, -7.98], [-0.014, 2.512, -7.127], [-0.001, -0.005, -7.12], [-7.546, 5.03, -7.129], [-0.003, 5.024, -7.113], [-2.519, 2.506, -7.115], [-7.54, 2.513, -7.119], [-5.028, 5.039, -7.114], [-5.032, 2.529, -7.098], [-2.517, 5.026, -7.106], [-7.559, 6.286, -6.242], [-2.52, 1.251, -6.225], [-0.002, 1.256, -6.232], [0.003, 3.766, -6.231], [-2.521, 3.77, -6.226], [-7.557, 3.77, -6.236], [-5.038, 6.294, -6.22], [-5.038, 1.258, -6.215], [-5.038, 3.783, -6.217], [1.261, 3.771, -5.342], [-3.781, 6.292, -5.328], [-1.26, 1.248, -5.34], [-6.308, 6.295, -5.344], [-8.814, 3.778, -5.338], [-6.301, 3.778, -5.337], [-1.259, 3.766, -5.341], [-3.774, 3.78, -5.331], [-3.778, 1.259, -5.334], [1.26, 2.518, -4.451], [1.259, 5.029, -4.451], [-6.294, 2.517, -4.448], [-8.813, 2.513, -4.451], [-6.301, 5.034, -4.449], [-1.258, 2.507, -4.45], [-1.256, 5.034, -4.455], [-3.776, 5.034, -4.441], [-3.776, 2.52, -4.441], [-7.553, 2.518, -3.561], [-7.553, 5.036, -3.561], [-5.036, 2.518, -3.561], [-5.036, 5.036, -3.561], [-2.518, 2.518, -3.561], [-2.518, 5.036, -3.561], [0.0, 0.0, -3.561], [0.0, 2.518, -3.561], [0.0, 5.036, -3.561], [-7.553, 3.777, -2.67], [-7.553, 6.294, -2.67], [-5.036, 3.777, -2.67], [-5.036, 6.294, -2.67], [-2.518, 3.777, -2.67], [-5.036, 1.259, -2.67], [0.0, 1.259, -2.67], [0.0, 3.777, -2.67], [-2.518, 1.259, -2.67], [-3.777, 6.294, -1.78], [-6.294, 3.777, -1.78], [-3.777, 1.259, -1.78], [-3.777, 3.777, -1.78], [-1.259, 1.259, -1.78], [-1.259, 3.777, -1.78], [-6.294, 6.294, -1.78], [-8.812, 3.777, -1.78], [1.259, 3.777, -1.78], [-6.294, 2.518, -0.89], [-6.294, 5.036, -0.89], [-3.777, 2.518, -0.89], [-3.777, 5.036, -0.89], [-1.259, 2.518, -0.89], [-1.259, 5.036, -0.89], [-8.812, 2.518, -0.89], [1.259, 2.518, -0.89], [1.259, 5.036, -0.89], [-2.518, 5.036, 0.0], [-5.036, 2.518, 0.0], [0.0, 5.036, 0.0], [-2.518, 2.518, 0.0], [0.0, 0.0, 0.0], [0.0, 2.518, 0.0], [-5.036, 5.036, 0.0], [-7.553, 2.518, 0.0], [-7.553, 5.036, 0.0], [-2.518, 6.294, 0.89], [-5.036, 3.777, 0.89], [-2.518, 1.259, 0.89], [-2.518, 3.777, 0.89], [0.0, 1.259, 0.89], [0.0, 3.777, 0.89], [-5.036, 6.294, 0.89], [-7.553, 3.777, 0.89], [-7.553, 6.294, 0.89], [-1.259, 3.777, 1.78], [-3.777, 1.259, 1.78], [1.259, 3.777, 1.78], [-1.259, 1.259, 1.78], [-6.294, 6.294, 1.78], [-8.812, 3.777, 1.78], [-3.777, 3.777, 1.78], [-3.777, 6.294, 1.78], [-6.294, 3.777, 1.78], [-1.259, 5.036, 2.67], [-3.777, 2.518, 2.67], [1.259, 5.036, 2.67], [-1.259, 2.518, 2.67], [-8.812, 2.518, 2.67], [1.259, 2.518, 2.67], [-3.777, 5.036, 2.67], [-6.294, 2.518, 2.67], [-6.294, 5.036, 2.67], [0.0, 2.518, 3.561], [0.0, 5.036, 3.561], [-7.553, 5.036, 3.561], [0.0, 0.0, 3.561], [-5.036, 5.036, 3.561], [-7.553, 2.518, 3.561], [-2.518, 2.518, 3.561], [-2.518, 5.036, 3.561], [-5.036, 2.518, 3.561], [-5.039, 6.293, 4.445], [-2.515, 6.297, 4.449], [-2.525, 3.774, 4.449], [-7.552, 3.78, 4.448], [-5.04, 3.779, 4.444], [0.003, 3.771, 4.448], [0.009, 1.262, 4.452], [-2.506, 1.253, 4.441], [-7.56, 6.298, 4.447], [-3.778, 6.289, 5.322], [-3.781, 3.764, 5.332], [-6.298, 6.297, 5.333], [-6.298, 3.789, 5.332], [-1.261, 3.775, 5.335], [-8.806, 3.78, 5.345], [-3.77, 1.255, 5.32], [-1.251, 1.25, 5.338], [1.256, 3.782, 5.348], [-6.292, 2.523, 6.202], [-3.776, 5.024, 6.203], [-3.781, 2.502, 6.232], [-8.802, 2.52, 6.228], [-1.265, 5.036, 6.215], [-6.299, 5.046, 6.226], [1.261, 5.033, 6.243], [-8.804, 5.043, 6.239], [-1.261, 2.512, 6.231], [-5.046, 2.513, 7.09], [-5.033, 5.043, 7.078], [-7.528, 2.54, 7.098], [-2.534, 5.006, 7.094], [-0.016, 5.051, 7.114], [-7.539, 7.542, 7.115], [0.002, 2.523, 7.104], [-2.525, 2.508, 7.138], [-7.539, 5.031, 7.141], [-5.02, 6.32, 7.968], [-2.54, 6.262, 7.969], [0.009, 1.226, 7.987], [-0.003, 3.815, 7.987], [-5.024, 3.781, 8.007], [-2.545, 1.252, 8.06], [-2.538, 3.764, 8.046], [-7.523, 3.78, 8.051], [-7.527, 6.302, 8.051], [-3.782, 6.298, 8.809], [-3.827, 1.206, 8.829], [-6.247, 6.337, 8.834], [-8.779, 3.752, 8.842], [-1.287, 3.799, 8.846], [1.278, 3.816, 8.874], [-1.276, 1.214, 8.874], [-6.245, 3.78, 8.898], [-3.811, 3.764, 8.908], [0.006, 2.518, 9.872], [-5.161, 5.285, 10.202], [-4.904, 2.255, 10.202], [1.253, 5.038, 10.857], [-1.998, 4.366, 10.872], [-8.088, 3.165, 10.87], [-6.969, 6.338, 11.8], [-3.105, 1.207, 11.81], [-6.544, 1.901, 11.856], [-3.526, 5.646, 11.86], [-3.209, 2.57, 11.865], [-6.857, 4.979, 11.872], [0.132, 1.777, 11.889], [-0.136, 3.253, 11.887], [-0.385, 4.713, 13.408], [-9.684, 2.848, 13.407], [-3.39, 4.108, 13.382], [-6.677, 3.455, 13.376], [-1.57, 2.168, 13.437], [-8.506, 5.392, 13.436], [-4.732, 1.633, 13.471], [-5.339, 5.931, 13.472], [-3.055, 1.191, 15.047], [0.1, 1.82, 15.062], [-3.674, 5.594, 15.06], [-6.836, 4.957, 15.049], [-0.1, 3.215, 15.064], [-7.017, 6.362, 15.048], [-3.236, 2.595, 15.053], [-6.395, 1.962, 15.061], [-1.892, 4.406, 15.808], [1.258, 5.036, 15.8], [-5.036, 3.778, 15.798], [-8.181, 3.149, 15.808], [-0.003, 2.52, 17.311], [-6.923, 5.667, 17.3], [-3.152, 1.89, 17.301], [-3.779, 6.297, 17.31], [-1.361, 0.698, 18.048], [-8.277, 3.845, 18.06], [-1.978, 5.115, 18.056], [-5.138, 4.48, 18.047], [-1.798, 3.71, 18.063], [1.357, 4.339, 18.051], [-4.934, 3.076, 18.05], [-8.096, 2.441, 18.06], [-1.646, 2.199, 19.702], [-8.426, 5.369, 19.7], [-4.65, 1.596, 19.725], [-5.421, 5.976, 19.727], [-0.313, 4.689, 19.683], [-9.766, 2.879, 19.682], [-3.475, 4.156, 19.646], [-6.599, 3.417, 19.646]]}, "structure_relaxed_in_r2scan": {"lattice_angstrom": [[2.518, 5.035, 0.0], [-10.071, 2.518, 0.0], [-0.003, 2.518, 33.99]], "species": ["C", "C", "C", "C", "C", "C", "C", "C", "Sc", "Sc", "Sc", "Sc", "Sc", "Sc", "N", "N", "N", "N", "N", "N", "N", "N", "N", "C", "C", "C", "C", "C", "C", "C", "C", "C", "C", "C", "C", "C", "C", "C", "C", "C", "C", "C", "C", "C", "C", "C", "C", "C", "C", "C", "C", "C", "C", "C", "C", "C", "C", "C", "C", "C", "C", "C", "C", "C", "C", "C", "C", "C", "C", "C", "C", "C", "C", "C", "C", "C", "C", "C", "C", "C", "C", "C", "C", "C", "C", "C", "C", "C", "C", "C", "C", "C", "C", "C", "C", "C", "C", "C", "C", "C", "C", "C", "C", "C", "C", "C", "C", "C", "C", "C", "C", "C", "C", "C", "C", "C", "C", "C", "C", "C", "C", "C", "C", "C", "C", "C", "C", "C", "C", "C", "C", "C", "C", "C", "C", "C", "C", "C", "C", "C", "C", "C", "C", "C", "C", "C", "C", "C", "C", "C", "C", "C", "C", "C", "C", "C", "C", "C", "C", "C", "C", "C", "C", "C", "C", "C", "C", "C", "C", "C", "C", "C", "C", "C", "C", "C", "C", "C", "C", "C", "C", "C", "C", "C", "C", "C", "C", "C", "C", "C", "C", "C", "C", "C", "C", "C", "C", "C", "C", "C", "C", "C", "C", "N", "N", "N", "N", "N", "N", "N", "N", "N", "Sc", "Sc", "Sc", "Sc", "Sc", "Sc", "C", "C", "C", "C", "C", "C", "C", "C", "Ru", "Ru", "Ru", "Ru", "Sc", "Sc", "Sc", "Sc", "C", "C", "C", "C", "C", "C", "C", "C", "Sc", "Sc", "Sc", "Sc", "Sc", "Sc", "Sc", "Sc", "C", "C", "C", "C", "C", "C", "C", "C", "Ru", "Ru", "Ru", "Ru", "Sc", "Sc", "Sc", "Sc"], "cartesian_positions_angstrom": [[-8.683, 4.307, -12.798], [1.133, 3.247, -12.798], [-5.587, 4.995, -12.762], [-1.963, 2.559, -12.76], [-5.25, 1.916, -12.768], [-2.302, 5.636, -12.769], [-5.725, 6.371, -12.71], [-1.825, 1.182, -12.711], [-0.763, 4.368, -11.763], [-6.79, 3.184, -11.762], [-10.071, 2.518, -11.752], [-3.602, 2.262, -11.114], [-3.946, 5.291, -11.114], [1.26, 2.518, -10.771], [-4.991, 3.785, -9.804], [-2.561, 3.766, -9.803], [-0.003, 1.227, -9.766], [-7.548, 6.325, -9.766], [-0.025, 3.807, -9.746], [-7.526, 3.745, -9.746], [-2.566, 1.209, -9.721], [-4.986, 6.344, -9.722], [-5.035, 1.259, -9.706], [-6.272, 6.307, -8.943], [-1.279, 1.246, -8.944], [-6.266, 3.78, -8.944], [-1.286, 3.77, -8.944], [-3.776, 3.777, -8.913], [-8.811, 3.736, -8.886], [1.259, 3.817, -8.886], [-3.796, 1.23, -8.87], [-3.757, 6.322, -8.87], [-1.27, 2.513, -8.039], [-6.283, 5.039, -8.04], [1.254, 5.048, -8.007], [-8.806, 2.506, -8.007], [-8.81, 5.036, -8.009], [-1.278, 5.013, -8.0], [-6.276, 2.538, -7.999], [-3.782, 2.515, -7.993], [-3.776, 5.038, -7.99], [-0.004, 2.515, -7.135], [0.001, -0.0, -7.123], [-7.546, 5.038, -7.133], [-0.007, 5.031, -7.123], [-2.52, 2.516, -7.128], [-7.546, 2.524, -7.12], [-5.037, 5.04, -7.123], [-5.033, 2.524, -7.109], [-2.522, 5.028, -7.112], [-7.554, 6.295, -6.233], [-2.52, 1.258, -6.233], [-0.005, 1.258, -6.234], [-0.005, 3.773, -6.236], [-2.519, 3.773, -6.227], [-7.551, 3.781, -6.231], [-5.03, 6.298, -6.229], [-5.036, 1.258, -6.222], [-5.032, 3.78, -6.225], [1.254, 3.772, -5.345], [-3.775, 6.294, -5.335], [-1.262, 1.256, -5.341], [-6.294, 6.296, -5.345], [-8.815, 3.78, -5.346], [-6.292, 3.78, -5.342], [-1.261, 3.774, -5.341], [-3.775, 3.776, -5.336], [-3.776, 1.26, -5.339], [1.259, 2.517, -4.452], [1.259, 5.032, -4.453], [-6.295, 2.521, -4.45], [-8.812, 2.519, -4.454], [-6.294, 5.037, -4.452], [-1.259, 2.517, -4.451], [-1.258, 5.035, -4.451], [-3.776, 5.035, -4.448], [-3.777, 2.518, -4.448], [-7.553, 2.518, -3.561], [-7.553, 5.036, -3.561], [-5.036, 2.518, -3.561], [-5.036, 5.036, -3.561], [-2.518, 2.518, -3.561], [-2.518, 5.036, -3.561], [0.0, 0.0, -3.561], [0.0, 2.518, -3.561], [0.0, 5.036, -3.561], [-7.553, 3.777, -2.67], [-7.553, 6.294, -2.67], [-5.036, 3.777, -2.67], [-5.036, 6.294, -2.67], [-2.518, 3.777, -2.67], [-5.036, 1.259, -2.67], [0.0, 1.259, -2.67], [0.0, 3.777, -2.67], [-2.518, 1.259, -2.67], [-3.777, 6.294, -1.78], [-6.294, 3.777, -1.78], [-3.777, 1.259, -1.78], [-3.777, 3.777, -1.78], [-1.259, 1.259, -1.78], [-1.259, 3.777, -1.78], [-6.294, 6.294, -1.78], [-8.812, 3.777, -1.78], [1.259, 3.777, -1.78], [-6.294, 2.518, -0.89], [-6.294, 5.036, -0.89], [-3.777, 2.518, -0.89], [-3.777, 5.036, -0.89], [-1.259, 2.518, -0.89], [-1.259, 5.036, -0.89], [-8.812, 2.518, -0.89], [1.259, 2.518, -0.89], [1.259, 5.036, -0.89], [-2.518, 5.036, 0.0], [-5.036, 2.518, 0.0], [0.0, 5.036, 0.0], [-2.518, 2.518, 0.0], [0.0, 0.0, 0.0], [0.0, 2.518, 0.0], [-5.036, 5.036, 0.0], [-7.553, 2.518, 0.0], [-7.553, 5.036, 0.0], [-2.518, 6.294, 0.89], [-5.036, 3.777, 0.89], [-2.518, 1.259, 0.89], [-2.518, 3.777, 0.89], [0.0, 1.259, 0.89], [0.0, 3.777, 0.89], [-5.036, 6.294, 0.89], [-7.553, 3.777, 0.89], [-7.553, 6.294, 0.89], [-1.259, 3.777, 1.78], [-3.777, 1.259, 1.78], [1.259, 3.777, 1.78], [-1.259, 1.259, 1.78], [-6.294, 6.294, 1.78], [-8.812, 3.777, 1.78], [-3.777, 3.777, 1.78], [-3.777, 6.294, 1.78], [-6.294, 3.777, 1.78], [-1.259, 5.036, 2.67], [-3.777, 2.518, 2.67], [1.259, 5.036, 2.67], [-1.259, 2.518, 2.67], [-8.812, 2.518, 2.67], [1.259, 2.518, 2.67], [-3.777, 5.036, 2.67], [-6.294, 2.518, 2.67], [-6.294, 5.036, 2.67], [0.0, 2.518, 3.561], [0.0, 5.036, 3.561], [-7.553, 5.036, 3.561], [0.0, 0.0, 3.561], [-5.036, 5.036, 3.561], [-7.553, 2.518, 3.561], [-2.518, 2.518, 3.561], [-2.518, 5.036, 3.561], [-5.036, 2.518, 3.561], [-5.037, 6.294, 4.449], [-2.517, 6.294, 4.449], [-2.523, 3.774, 4.45], [-7.549, 3.779, 4.45], [-5.033, 3.776, 4.448], [-0.001, 3.773, 4.455], [-0.002, 1.262, 4.455], [-2.516, 1.258, 4.452], [-7.551, 6.295, 4.453], [-3.777, 6.294, 5.332], [-3.778, 3.774, 5.341], [-6.292, 6.296, 5.343], [-6.291, 3.78, 5.336], [-1.264, 3.773, 5.342], [-8.808, 3.78, 5.34], [-3.777, 1.256, 5.34], [-1.261, 1.261, 5.349], [1.261, 3.778, 5.344], [-6.292, 2.524, 6.219], [-3.781, 5.031, 6.224], [-3.779, 2.513, 6.236], [-8.802, 2.525, 6.23], [-1.267, 5.03, 6.23], [-6.294, 5.037, 6.237], [1.259, 5.036, 6.234], [-8.805, 5.037, 6.242], [-1.26, 2.519, 6.247], [-5.04, 2.514, 7.102], [-5.034, 5.038, 7.105], [-7.534, 2.541, 7.111], [-2.535, 5.012, 7.111], [-0.007, 5.048, 7.116], [-7.545, 7.542, 7.114], [0.004, 2.517, 7.121], [-2.529, 2.513, 7.147], [-7.542, 5.043, 7.15], [-5.016, 6.325, 7.981], [-2.537, 6.264, 7.98], [0.0, 1.217, 7.998], [-0.0, 3.818, 7.997], [-5.035, 3.775, 8.024], [-2.539, 1.246, 8.053], [-2.545, 3.769, 8.055], [-7.526, 3.784, 8.055], [-7.532, 6.311, 8.055], [-3.777, 6.294, 8.816], [-3.826, 1.209, 8.831], [-6.245, 6.344, 8.833], [-8.786, 3.747, 8.856], [-1.285, 3.808, 8.856], [1.263, 3.808, 8.877], [-1.264, 1.228, 8.877], [-6.25, 3.786, 8.914], [-3.821, 3.767, 8.914], [0.0, 2.519, 9.881], [-5.206, 5.29, 10.223], [-4.864, 2.262, 10.223], [1.255, 5.037, 10.862], [-2.023, 4.367, 10.874], [-8.057, 3.179, 10.874], [-6.987, 6.37, 11.819], [-3.088, 1.181, 11.821], [-6.511, 1.916, 11.879], [-3.563, 5.636, 11.88], [-3.225, 2.558, 11.871], [-6.849, 4.995, 11.873], [0.125, 1.789, 11.908], [-0.13, 3.246, 11.908], [-0.317, 4.719, 13.429], [-9.758, 2.836, 13.428], [-3.434, 4.083, 13.371], [-6.64, 3.471, 13.368], [-1.574, 2.192, 13.434], [-8.502, 5.362, 13.434], [-4.722, 1.599, 13.464], [-5.352, 5.956, 13.464], [-3.051, 1.193, 15.038], [0.112, 1.821, 15.056], [-3.698, 5.587, 15.045], [-6.833, 4.95, 15.045], [-0.116, 3.214, 15.056], [-7.024, 6.36, 15.038], [-3.242, 2.603, 15.046], [-6.377, 1.967, 15.045], [-1.896, 4.414, 15.807], [1.257, 5.035, 15.802], [-5.037, 3.777, 15.794], [-8.179, 3.138, 15.806], [-0.002, 2.518, 17.298], [-6.92, 5.656, 17.293], [-3.155, 1.897, 17.293], [-3.778, 6.295, 17.305], [-1.375, 0.696, 18.044], [-8.283, 3.842, 18.061], [-1.983, 5.121, 18.054], [-5.118, 4.484, 18.054], [-1.792, 3.711, 18.062], [1.37, 4.339, 18.044], [-4.957, 3.07, 18.054], [-8.092, 2.432, 18.055], [-1.576, 2.202, 19.671], [-8.499, 5.353, 19.672], [-4.693, 1.566, 19.728], [-5.382, 5.989, 19.73], [-0.316, 4.71, 19.668], [-9.76, 2.844, 19.667], [-3.463, 4.117, 19.637], [-6.611, 3.438, 19.637]]}}], "notes_on_the_results": {"notes": ["the search could add or remove atoms at the chemical potentials given, as if from a reservoir, and the interface energy includes what that gained; had the two crystals been their only source, with pure elements left over, the same cells would give 2.10 J/m², or less if those elements reacted in turn"]}, "run_times": ["structure search with the learned potential PET-MAD, 3 runs (216 to 266 atoms): 1,148 to 2,327 s each on 16 vCPUs (AMD EPYC, Intel Xeon).", "r²SCAN relaxation in our DFT code, 2 runs (266 atoms): 379 to 426 s each on 16 vCPUs (AMD EPYC).", "r²SCAN single point in our DFT code, 2 runs (266 atoms): 1,508 to 1,776 s each on 16 vCPUs (Intel Xeon)."]}